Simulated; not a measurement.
{"title": "A matched pair for the selective deposition of Ru: Ru(cymene)(chd), with Hacac as the inhibitor, on TiN(100) and on SiO₂", "precursor": "Ru(cymene)(chd) [(1,3-cyclohexadiene)(p-cymene)ruthenium]", "inhibitor": "Hacac [acetylacetone (enol)]", "co-reactant": "H₂ [hydrogen]", "series": ["Selective deposition: each precursor, after Hacac [acetylacetone (enol)], on two surfaces. The first is bare TiN(100), and the second is amorphous SiO₂ with 4.1 OH per nm²", "Selective deposition: Ru(cymene)(chd) [(1,3-cyclohexadiene)(p-cymene)ruthenium], after each inhibitor, on two surfaces. The first is bare TiN(100), and the second is amorphous SiO₂ with 4.1 OH per nm²"], "method": "Plane-wave PAW DFT, on periodic slabs. Learned potentials quenched any glass and proposed the poses and paths, and r²SCAN+rVV10 refined the lowest, so it gives the structures, bond lengths and charges. The other functionals' energies are single points on those structures, with hybrids only where the slab has a gap. A lower pose or path may exist, and only a few sorts of first reaction were searched. On a layer those were up to three sorts at what is left of the surface, and one attack on the inhibitor.", "known_errors": "Such calculations failed our test of whether they predict a measured selectivity. A kinetic rule, which we fixed beforehand, turned their energies into a call of growth on one surface, on the other, or with no selectivity. It was right for 22 of 50 published cases (44%), where always saying “no selectivity” is right for 25. Of the 25 selective cases it got 6 and had 3 backwards, and it called 9 of the other 25 selective. Where all the functionals agreed it was right for 19 of 38. On 24 further cases it got 11, as does that same guess. This tests the slabs, the energies and that rule together, and says nothing of any one energy's accuracy. The simpler comparisons of rates that are given here weren't tested themselves, and neither they nor the methods' agreement should be read as a forecast of whether or where a film grows. Each surface is one small, ideal patch, which is taken to stay as it is. A rate is that of the most reactive site that was found, however scarce, so a face with few such sites can seem as reactive as one with many. Steps, grain boundaries, dirt, later reactions, the precursor's decomposition in the gas and the growth of nuclei are left out, so a ratio of first steps' rates isn't a film's selectivity. This method's transition states missed our check against measurements: r²SCAN+rVV10 put 18 of 19, mostly of small molecules on silicon and metals, lower against the gas than experiments do, and was off by 0.38 eV on average (76% of their mean size, or 3.7 decades in a rate at 250 °C), and rev-vdW-DF2 by 0.30 eV (59%). A second check judged r²SCAN+rVV10's mean errors by pass marks that we fixed beforehand. Its measurements are mostly of small molecules, and its desorptions mostly of weakly bound ones, near 200 K. The 55 free-energy barriers to desorption from metals were 22% off, mostly too high, which passes, but is no better than guessing one value for all (rev-vdW-DF2 was 30% off, mostly too low, and misses). Without Au and Ag r²SCAN+rVV10's error is 32%, which would miss. The 31 on bare oxides and graphite were 18% off, which passes (rev-vdW-DF2 was 29% off, and misses). The 20 prefactors of desorption were 1.5 decades off, mostly too high, which only just passes, but is no better than guessing one value for all. The 16 free-energy barriers to a first reaction on metals were 26% off, mostly too low, which misses (rev-vdW-DF2 was 26% off, mostly too low, and misses). The 14 free-energy barriers to a layer's decomposition on metals were 51% off, mostly too high, which misses, and is no better than guessing one value for all (rev-vdW-DF2 was 50% off, and misses). The worst was four times too high, in a perfect layer that left its fragments no free site, and 3 more layers gave no value. The 10 chances that a precursor reacts at a collision were 4.2 decades off, too high in 8, which misses, and is no better than guessing one value for all (rev-vdW-DF2 was 4.0 decades off, too high in 8, and misses). About half of those references are our estimates from the dose that saturates a face, whereas the calculation is for its best site. The 12 chances that H₂ or CH₄ reacts at a collision with a metal were 1.6 decades off, too high in 12, which passes (rev-vdW-DF2 was 1.0 decades off, too high in 10, and passes). The 43 full layers' densities were 27% off, which misses. On metals the outcome was right for 42 of 43 molecules that react on heating, and 18 of 27 that leave whole, which misses. Another 5 of its slowest cases hadn't ended. No rate was checked for a precursor of Mo, Ru or Hf, on a native oxide, or for any precursor on a layer. The SiO₂ slab isn't in its lowest form. The values here count from the slab as it was prepared, unless they say otherwise.", "definitions": "Energies are electronic ones, in eV, with no zero-point term. A binding energy, a top and a reaction energy count from the surface and the molecule apart, and are negative where they lie lower. A reaction's top is its highest saddle, or what stands in for one, and its products may lie higher still. Its barrier is that top above the whole molecule's bound state, as it's given. No barrier was searched between that state and the gas or a path's start, so the desorption barrier is taken as the binding's size. A reaction's values are those of the site where its path was followed, and its product may lie lower at another. A table of the fastest reaction's rates takes each method's own fastest at each temperature. But on a layer each reaction's way in from the gas was followed too, and gives the top where it's the harder step. A layer's loss counts from the intact layer, with any co-reactant apart. It's that of one of the better-held molecules, so a weaker one may go sooner, and the last ones later. A method that has no value for it is given r²SCAN+rVV10's in the fates. Those and the uptakes are a freshly dosed layer's, before any co-reactant. A star marks what is bound to the surface, and ·H a molecule or ligand that has taken up a hydrogen.", "rates": {"about": "Rates are by transition-state theory, from each named method's energies on r²SCAN+rVV10's structures, with a value for each temperature. The spread is the range of the methods' logarithms. rev-vdW-DF2 and optB88-vdW are close kin, so their agreement shows little. Gases are ideal, with their translation, rigid rotation, symmetry number and spin. Calculated vibrations are r²SCAN+rVV10's harmonic ones, of the whole molecule and of the surface's light atoms that it engages. A small imaginary one counts as real, and any under 50 cm⁻¹ is raised to that. Estimated vibrations come from a rule of ours, which turns a gas's rigid motions into soft vibrations and is fitted to calculated ones, so their prefactors are only typical ones. On 919 calculated states, most of them outside that fit, it misses the free energy's thermal part by 12% on average (about 13-fold in a rate at 280 °C), and by far more with bulky ligands, so it's shifted to match a like calculated state where there is one. For a bulky precursor that is bonded or reacting on an insulator's layer, that shift instead comes from fits of ours to how tightly its structure is held, made on about 4,000 calculated states. With each face left out in turn, they miss those states' thermal part by 5% on average (about threefold in a rate at 250 °C). They're less sure in the most crowded states, and at a top that is no saddle. On a conductor's layer the same fits are used, and are less sure, since they were made on insulators. They're corrected there by half of their mean miss on the clean face, for that precursor or else for others. Every site is taken to cover 0.2 nm², to match the calculated one, to ignore its neighbours and to trap each molecule that strikes it while it's empty. Desorption follows from that by detailed balance. “At once” marks a constant over kT/h, about 10¹³ s⁻¹, where this theory fails and no spread is given. A reaction's rate is how fast an unreacted site is converted for good, if that were its only reaction. A product can fall back until its by-product leaves, or until a further step uses it up, which is assumed to take a second. Only the time that a site spends unreacted is counted, so a rate can exceed that step's. A layer's group that leaves as a molecule counts as lost only once it's in the gas. An H atom that splits off an arriving molecule on a metal is assumed not to return. The rate includes the wait for a molecule, so it can't exceed the collisions, and methods that all reach that limit may still differ on the barrier. Tunnelling, other conformers and a weakly bound molecule's free gliding are left out, so the spread isn't the whole error. These are single steps on an ideal face, and not rates of growth.", "celsius": [150, 250, 350], "pressures_Pa": {"precursor": 10, "inhibitor": 100, "co-reactant": 100}}, "surfaces": {"TiN(100)": {"is": "bare TiN(100)", "work_function_eV": {"r²SCAN+rVV10": 2.79}}, "SiO₂": {"is": "amorphous SiO₂ with 4.1 OH per nm²", "note": "This is one patch of 1.5 nm² of one glass, whose sites differ from each other and from other patches'. It has strained small rings, and hollows about 5 Å deep.", "slab's_band_edges_from_the_vacuum_eV": {"r²SCAN+rVV10": {"highest_filled": -8.15, "lowest_empty": -1.93}, "HSE06-D3(BJ)": {"highest_filled": -9.09, "lowest_empty": -1.75}}}}, "precursor_on_the_clean_surfaces": {"SiO₂": {"whole_molecule": {"held_by": "no bond or hydrogen bond, going by distances", "shortest_distances_Å": {"its Ru to the face's H": 2.72}, "its_most_stretched_bond": "Ru–C, by 3%", "bader_charge_of_the_bound_molecule_e": 0.1, "binding_energy_eV": {"r²SCAN+rVV10": -1.28, "rev-vdW-DF2": -1.12, "optB88-vdW": -1.56, "HSE06-D3(BJ)": -1.37, "ωB97M-V": -1.41, "spread": "0.44 eV (34%)"}, "vibrations": "calculated"}, "fastest_reaction_by_r²SCAN+rVV10_at_250_C": {"equation": "O–H* + Ru(cymene)(chd) → O–Ru(cymene)(chd·H)*", "doubts": ["Some of these results are doubtful; see the notes after them."], "sort": "addition of the face's O–H to its chd ligand and its Ru", "lengths_at_its_top_Å": {"O–H, parting": 2.16, "H–C, forming": 1.1, "Ru–O, forming": 3.05}, "bader_charge_of_the_gas's_atoms_at_its_end_e": 0.79, "reaction_energy_eV": {"r²SCAN+rVV10": -1.26, "rev-vdW-DF2": -1.03, "optB88-vdW": -1.51, "HSE06-D3(BJ)": -1.16, "ωB97M-V": -1.32, "spread": "0.48 eV (38%)"}, "vibrations": "calculated", "log10_prefactor_per_second_at_250_C": 12.0, "notes_on_the_results": {"doubts": ["By r²SCAN+rVV10 at 250 °C its product mostly falls back, so its rate rests on the assumed further step, and would be higher if that is quicker.", "Its saddle is very loose, or another motion's."]}}, "other_reactions": [{"equation": "O–H* + Ru(cymene)(chd) → O–Ru(chd)(cymene·H)*", "doubts": ["Some of these results are doubtful; see the notes after them."], "notes_on_the_results": {"doubts": ["At 250 °C its product mostly falls back.", "A path with a saddle 0.20 eV lower was passed over, for its poorer product or its other stages.", "Its reaction energy is that of a lower form of the product, to which no way was calculated."]}}, {"equation": "Ru(cymene)(chd) → Ru(cymene)* + chd, with further changes of bonds", "doubts": ["Some of these results are doubtful; see the notes after them."], "notes_on_the_results": {"doubts": ["Its saddle is very loose, or another motion's.", "Bonds other than its own changed too, and the energies include that."]}}]}}, "inhibitor_on_the_clean_surfaces": {"TiN(100)": {"cell": "1.16 nm², 104 atoms before the gas, 3×3 k-points and 540 eV", "whole_molecule": {"held_by": "2 bonds between its O and the face's Ti and 1 bond between its C and the face's Ti", "shortest_distances_Å": {"its O to the face's Ti": 1.99, "its C to the face's Ti": 2.27}, "its_most_stretched_bond": "C–O, by 14%", "bader_charge_of_the_bound_molecule_e": -1.17, "binding_energy_eV": {"r²SCAN+rVV10": -2.19, "rev-vdW-DF2": -1.7, "optB88-vdW": -1.95, "spread": "0.49 eV (22%)"}, "vibrations": "calculated", "desorption": {"log10_prefactor_per_second_at_250_C": 19.9, "log10_rate_constant_per_second": {"r²SCAN+rVV10": [-0.6, 2.7], "rev-vdW-DF2": [0.3, 4.1, 6.6], "optB88-vdW": [-2.6, 1.8, 4.7]}}}, "fastest_reaction_by_r²SCAN+rVV10_at_250_C": {"equation": "Hacac → acac* + H*, by O–H scission, with the H going to the face's N", "doubts": ["Some of these results are doubtful; see the notes after them."], "sort": "scission of its O–H bond at the face's N", "lengths_at_its_top_Å": {"O–H, parting": 1.14, "H–N, forming": 1.37}, "bader_charge_of_the_gas's_atoms_at_its_end_e": -0.5, "vibrations": "calculated", "log10_prefactor_per_second_at_250_C": 14.4, "notes_on_the_results": {"doubts": ["By r²SCAN+rVV10 at 250 °C its H could return within a second, so its rate holds only if that H is carried off."]}}, "other_reactions": [{"equation": "Hacac → C₅H₇O₂* + H*, by C–H scission, with the H going to the face's N", "notes_on_the_results": {"doubts": ["At 250 °C its product mostly falls back."]}}]}, "SiO₂": {"whole_molecule": {"held_by": "1 hydrogen bond between its O and the face's H", "shortest_distances_Å": {"its O to the face's H": 1.67}, "bader_charge_of_the_bound_molecule_e": 0.05, "binding_energy_eV": {"r²SCAN+rVV10": -1.15, "rev-vdW-DF2": -1.07, "optB88-vdW": -1.32, "HSE06-D3(BJ)": -1.18, "ωB97M-V": -1.15, "spread": "0.25 eV (22%)"}, "vibrations": "calculated", "desorption": {"log10_prefactor_per_second_at_250_C": 18.1, "log10_rate_constant_per_second": {"r²SCAN+rVV10": [5.5, 7.9, 9.5], "rev-vdW-DF2": [6.5, 8.7, 10.2], "optB88-vdW": [3.5, 6.3, 8.2], "ωB97M-V": [5.5, 7.9, 9.6]}}}, "fastest_reaction_by_r²SCAN+rVV10_at_250_C": {"equation": "OH* + Hacac → acac* + H₂O", "doubts": ["Some of these results are doubtful; see the notes after them."], "sort": "condensation of its O–H with the face's O–H group", "lengths_at_its_top_Å": {"O–H, parting": 1.37, "Si–O, parting": 1.82, "H–O, forming": 1.07, "Si–O, forming": 1.77}, "desorption_barrier_of_the_by_product_eV": {"r²SCAN+rVV10": 0.53, "rev-vdW-DF2": 0.36, "optB88-vdW": 0.45, "HSE06-D3(BJ)": 0.33, "ωB97M-V": 0.49, "spread": "0.20 eV (38%)"}, "vibrations": "calculated", "log10_prefactor_per_second_at_250_C": 11.8, "notes_on_the_results": {"doubts": ["A stretch of its way has no located saddle, and a higher one may lie there."]}}, "other_reactions": [{"equation": "Hacac → acac* + H*, by O–H scission, opening one of the face's Si–O bonds", "notes_on_the_results": {"doubts": ["At 250 °C its product mostly falls back."]}}]}}, "inhibitor_layers": {"TiN(100)": {"form": "a layer of C₅H₇O₂ from Hacac, held by O–Ti bonds (Hacac → C₅H₇O₂* + ½ H₂)", "doubts": ["Some of these results are doubtful; see the notes after them."], "molecules_in_the_cell": 6, "molecules_per_nm2": 3.4, "height_Å": 5.0, "bonds_to_the_face": {"O–Ti": {"for_each_molecule": 2.0, "mean_Å": 1.98}}, "share_of_the_face_hidden_from_above": 0.95, "widest_opening_from_above_Å": 0.7, "widest_opening_with_one_missing_Å": 2.2, "energy_of_adding_the_first_eV": {"r²SCAN+rVV10": -2.22, "rev-vdW-DF2": -1.87, "optB88-vdW": -2.12, "spread": "0.35 eV (16%)"}, "loss_by_H₂": {"equation": "C₅H₇O₂* + H₂ → Hacac + H*", "note": "In r²SCAN+rVV10 its top is crossed far faster than this, and the rate is set by the escape of what leaves.", "reaction_energy_with_the_by_product_adsorbed_eV": {"r²SCAN+rVV10": 0.97, "rev-vdW-DF2": 1.17, "optB88-vdW": 1.17, "spread": "0.20 eV (21%)"}, "reaction_energy_with_the_by_product_in_the_gas_eV": {"r²SCAN+rVV10": 2.23, "rev-vdW-DF2": 1.91, "optB88-vdW": 2.25, "spread": "0.34 eV (15%)"}, "vibrations": "calculated", "log10_rate_per_molecule_per_second": {"r²SCAN+rVV10": [-16.7, -11.6, -8.1], "rev-vdW-DF2": [-12.9, -9.2, -7.2], "optB88-vdW": [-16.9, -11.8, -8.3], "spread": [4.0, 2.6, 1.1]}}, "notes_on_the_results": {"doubts": ["The program warned of the cell with 3 molecules (density in vacuum).", "The program warned of the cell with 4 molecules (density in vacuum).", "The program warned of the cell with 5 molecules (density in vacuum).", "The program warned of the cell with 7 molecules (density in vacuum).", "The program warned of the layer with a hole (density in vacuum)."]}}, "SiO₂": {"doubts": ["Some of these results are doubtful; see the notes after them."], "molecules_in_the_cell": 1, "molecules_per_nm2": 0.7, "height_Å": 4.3, "bonds_to_the_face": {"O–Si": {"for_each_molecule": 2.0, "mean_Å": 1.82}}, "hydrogen_bonds": {"the face's O–H to its O": {"for_each_molecule": 1.0, "mean_Å": 1.97}}, "share_of_the_face_hidden_from_above": 0.24, "widest_opening_from_above_Å": 8.0, "face's_protons_left_in_the_cell": {"O–H": 7}, "energy_of_adding_the_first_eV": {"r²SCAN+rVV10": -1.19, "rev-vdW-DF2": -1.0, "optB88-vdW": -1.19, "HSE06-D3(BJ)": -1.16, "ωB97M-V": -1.25, "spread": "0.25 eV (21%)"}, "notes_on_the_results": {"doubts": ["By r²SCAN+rVV10 this form wouldn't be taken up in 100 s at 100 Pa and then stay for a second, between 100 and 300 °C, so the layer may not form.", "The layer that we call full hides 24% of the face, not counting the face's own groups, and has an opening 8.0 Å wide. One more molecule can be added, and only our criterion on its energy stops the layer there."]}}}, "precursor_on_a_full_layer": {"TiN(100)": {"cell": "1.78 nm², with 244 atoms in the slab and its layer, 2×2 k-points and a cutoff of 540 eV", "whole_molecule": {"held_by": "no bond or hydrogen bond, going by distances", "shortest_distances_Å": {"its H to an inhibitor's H": 2.14}, "bader_charge_of_the_bound_molecule_e": 0.0, "binding_energy_eV": {"r²SCAN+rVV10": -0.75, "rev-vdW-DF2": -0.64, "optB88-vdW": -0.96, "spread": "0.32 eV (43%)"}, "vibrations": "estimated", "desorption": {"log10_prefactor_per_second_at_250_C": 18.9, "log10_rate_constant_per_second": {"r²SCAN+rVV10": [11.3, 12.8, "at once"], "rev-vdW-DF2": [12.6, "at once", "at once"], "optB88-vdW": [8.9, 10.8, 12.1], "spread": [3.7, null, null]}}}}, "SiO₂": "It wasn't calculated, since this layer isn't shown to stay at any of these temperatures, by any of the methods."}, "precursor_on_a_layer_with_one_molecule_missing": {"TiN(100)": {"cell": "1.78 nm², with 230 atoms in the slab and its layer, 2×2 k-points and a cutoff of 540 eV", "whole_molecule": {"held_by": "no bond or hydrogen bond, going by distances", "shortest_distances_Å": {"its H to an inhibitor's H": 2.08}, "height_of_its_Ru_above_the_undisturbed_layer's_highest_heavy_atom_Å": 3.3, "bader_charge_of_the_bound_molecule_e": 0.0, "binding_energy_eV": {"r²SCAN+rVV10": -0.64, "rev-vdW-DF2": -0.53, "optB88-vdW": -0.84, "spread": "0.31 eV (48%)"}, "vibrations": "estimated", "desorption": {"log10_rate_constant_per_second": {"r²SCAN+rVV10": [12.6, "at once", "at once"], "rev-vdW-DF2": ["at once", "at once", "at once"], "optB88-vdW": [10.3, 12.0, 13.1]}}}}, "SiO₂": "It wasn't calculated, since this layer isn't shown to stay at any of these temperatures, by any of the methods."}, "run_times": {"about": "Measured hours of all the calculations that this pair draws on, most of which other records share. A card is a GPU.", "programs": ["dft", "dft", "PET-MAD-S 1.6.0", "dft-python", "simple-dftd3 1.7"], "r²SCAN+rVV10": {"core_hours": 2756.81}, "rev-vdW-DF2": {"core_hours": 148.51}, "optB88-vdW": {"core_hours": 157.76}, "HSE06-D3(BJ)": {"core_hours": 6.07, "card_hours": 0.14}, "ωB97M-V": {"core_hours": 43.88, "card_hours": 0.32}, "searches, and other runs": {"core_hours": 925.78, "card_hours": 0.38}}}